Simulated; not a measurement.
{"material": "amorphous La₅₅Al₄₀Ta₅ oxide", "family": "amorphous high-κ oxides", "design": {"base": "La", "second": "Ta", "second_percent": 5, "third": "Al", "third_percent": 40, "fourth": null, "fourth_percent": 0, "nitrogen": 0}, "nominal_atomic_percent": {"Al": 15.69, "La": 21.57, "O": 60.78, "Ta": 1.96}, "method": "The learned potential PET-MAD-S 1.6 cooled 6 melts of about 102 atoms (starting temperature 3500 to 4300 K) at 77 to 94 K/ps, with its pressure corrected to DFT's, to 45% of their starting temperature, and then to 300 K in a few ps. r²SCAN+rVV10 then relaxed each glass's atoms and volume at 0 K. Springs kept the hot anions from pairing. So fast a quench leaves more disorder than a real glass has, and the composition may really crystallise or unmix. VASP then calculated the cells in r²SCAN+rVV10 at one k-point, without spin. A learned potential proposes how the ions follow a strain or a field, and directions in which it slides are pinned. That can leave one cell's modulus a fifth too high. The moduli are Voigt's averages, an upper bound. Neighbours are counted within 1.32 times the cation's usual distance to its three nearest anions, and their means are over the cations. The mean bond length averages each kind of bond's median. The formation energy is from the elements' crystals and molecules, with no correction. The electrons' responses are plain r²SCAN's. The spectrum is of independent electrons on a finer mesh, with the empty bands raised by HSE06's shift. Tauc's line is fitted where α is 30,000 to 200,000 per cm, and no gap is given where it ends well below the cells' lowest transitions. The index is at 633 nm, from ε∞ in a finite field, with that spectrum's dispersion.", "check_against_measurements": {"summary": "Against measurements on dense films and bulk glasses of oxides and oxynitrides, this method's mean error, and its root-mean-square error in a change, were: density 1% low and 5% (45 cases); Young's modulus 18% low and 21% (29 cases); index 1% high and 3% (34 cases); dielectric constant κ 3% low and 37% (76 cases); Tauc gap 13% low and 23% (31 cases, and 1 with no value). Over amorphous materials of all sorts, they were 1% high and 2% for 50 bond lengths, and 1% high and 13% for 53 coordination numbers. No formation energy or thermal conductivity was compared.", "properties": {"density": {"bar": "met", "least_change_taken_as_resolved": "12%"}, "Young's modulus": {"bar": "missed, with an error in a change of 21% (23% among films), against a bar of 11% and 64% for predicting no change", "least_change_taken_as_resolved": "26%"}, "refractive index": {"bar": "missed, with an error in a change of 4.1% among films, against a bar of 3.5% and 19% for predicting no change", "least_change_taken_as_resolved": "7%"}, "dielectric constant κ": {"bar": "missed, with an error in a change of 37% (45% among films), against a bar of 15% and 90% for predicting no change", "least_change_taken_as_resolved": "57%"}, "Tauc gap": {"bar": "missed, with an error in a change of 23%, against a bar of 9% and 39% for predicting no change", "least_change_taken_as_resolved": "26%"}, "mean bond length": {"bar": "missed, with an error in a change of 2.7% among films, against a bar of 2% and 22% for predicting no change", "least_change_taken_as_resolved": "4%"}, "mean coordination number": {"bar": "missed, with an error in a change of 13% (15% among films), against a bar of 10% and 69% for predicting no change", "least_change_taken_as_resolved": "17%"}}}, "known_limit": "In the comparison with measurements, five of nine films with much La or Zr had a calculated κ of 1.6 to 1.8 times the measured one, though two of LaLuO₃ had a third too little. So a rise in κ that comes from adding either may not be real.", "density_g_per_cm3": {"mean": 5.368, "standard_error": 0.04, "cells": 6}, "youngs_modulus_gpa": {"mean": 90.186, "standard_error": 4.451, "cells": 5}, "refractive_index": {"mean": 1.933, "standard_error": 0.009, "cells": 4}, "static_dielectric_constant": {"mean": 19.403, "standard_error": 0.627, "cells": 4}, "tauc_gap_ev": {"mean": 5.383, "standard_error": 0.031, "cells": 4}, "mean_coordination": {"mean": 5.746, "standard_error": 0.049, "cells": 6}, "mean_bond_length_angstrom": {"mean": 2.261, "standard_error": 0.007, "cells": 6}, "formation_energy_ev_per_atom": {"mean": -3.526, "standard_error": 0.006, "cells": 6}, "neighbours": {"Al": {"O": {"number": 4.083, "median_distance_angstrom": 1.763}}, "La": {"O": {"number": 6.947, "median_distance_angstrom": 2.495}}, "O": {"Al": {"number": 1.054, "median_distance_angstrom": 1.763}, "La": {"number": 2.465, "median_distance_angstrom": 2.495}, "Ta": {"number": 0.188, "median_distance_angstrom": 1.976}}, "Ta": {"O": {"number": 5.833, "median_distance_angstrom": 1.976}}}, "spectrum": {"note": "Near and below the gap it includes the defect states that so fast a quench leaves.", "photon_energy_ev": [4.4, 4.9, 5.4, 5.9, 6.4, 6.9, 7.4, 7.9, 8.4], "epsilon_2": [0.0, 0.001, 0.049, 0.354, 1.235, 2.587, 3.552, 3.728, 3.749]}, "notes_on_the_results": {"remarks": ["Cell 2 gave no elastic constants. They came out unstable, which this method's noise can cause.", "HSE06's highest filled and lowest empty levels at Γ, which may be a defect's, lie 5.20, 5.25, 4.98, 5.03 eV apart in the cells. It puts the six levels on each side of the gap 1.13 eV further apart, on average, than r²SCAN does.", "Tauc's line is fitted to the cells' mean r²SCAN spectrum of independent electrons, raised by that much, where α is 30,000 to 200,000 cm⁻¹. α first reaches 10,000 cm⁻¹ at 5.55 eV and 100,000 cm⁻¹ at 6.20 eV.", "The cells' own indices are 1.927, 1.911, 1.950, 1.943, and those cells' mean density is 5.385 g/cm³."]}, "run_times": ["melt and quench on the learned potential PET-MAD-S 1.6, 6 runs (102 atoms): 4,656 to 5,280 s each on 4 vCPUs (AMD EPYC, Intel Xeon).", "r²SCAN+rVV10 relaxation in VASP, 6 runs (102 atoms): 448 to 593 s each on 16 vCPUs (AMD EPYC, Intel Xeon).", "r²SCAN response to a field in VASP, 4 runs (102 atoms): 1,648 to 3,226 s each on 16 vCPUs (AMD EPYC, Intel Xeon).", "r²SCAN+rVV10 force constants in VASP, 4 runs (102 atoms): 711 to 1,425 s each on 16 vCPUs (AMD EPYC, Intel Xeon).", "r²SCAN+rVV10 elastic constants in VASP, 5 runs (102 atoms): 1,350 to 2,717 s each on 16 vCPUs (AMD EPYC, Intel Xeon).", "HSE06 levels in VASP, 4 runs (102 atoms): 279 to 649 s each on 16 vCPUs (AMD EPYC, Intel Xeon).", "r²SCAN optical spectrum in VASP, 4 runs (102 atoms): 865 to 1,693 s each on 16 vCPUs (AMD EPYC, Intel Xeon).", "r²SCAN+rVV10 elastic constants in VASP, with no result: 1,499 s on 16 vCPUs (Intel Xeon)."]}